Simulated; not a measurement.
{"formula": "CuAuF4", "space_group": "I4/mcm", "property": "orbital make-up of the electronic states", "method": {"name": "r²SCAN, with Löwdin's projections of the states", "program": "our DFT code", "known_error": "In our tests on 61 crystals, our DFT code and VASP agreed within 0.05 eV on a centre and 1 point on a share nine times in ten, but another choice of orbitals often changes a share by 10 to 60% of itself, and typically moves a centre by 0.1 eV, or by 0.3 for an early metal's d and 0.7 for a metal's p."}, "notes": ["Our DFT code projects the states on free atoms' orbitals, made orthogonal by Löwdin's method, and our own script averages over energy, so counts and shares are approximate.", "A shell's centre is the mean energy of the middle 80% of its filled states, over all its element's atoms, and its marks are the means around their 10% and 90% points. Its count includes its share of the bonds, so a formally empty shell has one too.", "What a shell has below the lowest energy that is counted, as in the 2s bands of N, O and F, is left out, so its count can be short.", "Energies are from the Fermi level, and states are counted down to −12 eV. A shell may have gaps between its marks, so its centre is a mean and needn't be a level. Weight in a distant band can pull a mark far out, and the centre too.", "Densities of states are of both spins, and are converged to about 5%, except beside narrow peaks and in dips. Those at the Fermi level are averaged over about 0.1 eV, so beside a steep edge they take in its tail.", "The rest of the states lies in shells that aren't named, such as most elements' outer s, or in no orbital, as between the atoms. Most metals' empty p shells aren't projected on, so their neighbours' counts and shares take in part of that weight.", "These states are calculated without spin–orbit coupling, which would split Au 5d.", "The remaining notes are on the crystal's structure and ground state.", "Without a U, r²SCAN can turn an insulating oxide or halide with moments into a metal.", "r²SCAN can give a metal moments that are too large, or that the real one lacks, and can choose the wrong order."], "structure": {"cell": {"a": 5.292, "c": 10.538}, "sites": [["Cu", "4a", 0, 0, 0.25], ["Au", "4d", 0, 0.5, 0], ["F", "16l", 0.1834, 0.6834, 0.1409]], "relaxed_in": "r²SCAN", "starting_structure": "a calculated one from the Open Quantum Materials Database"}, "values": {"filled_shells": {"Cu 3d": {"electrons_per_atom": 9.5, "centre_eV": -0.86, "lower_mark_eV": -2.5, "upper_mark_eV": -0.3}, "Au 5d": {"electrons_per_atom": 8.9, "centre_eV": -3.91, "lower_mark_eV": -7.2, "upper_mark_eV": -2.0}, "F 2p": {"electrons_per_atom": 5.6, "centre_eV": -5.2, "lower_mark_eV": -7.3, "upper_mark_eV": -2.7}}, "states_at_the_fermi_level_per_eV_per_atom": null, "mean_states_per_eV_per_atom_in_ranges_from_the_fermi_level": {"−1.5 to 0 eV": 1.11, "−0.3 to 0 eV": 0.77, "0 to 0.3 eV": 0.19, "0 to 1.5 eV": 0.22}, "shares_at_the_fermi_level_percent": {"Cu 3d": 79, "F 2p": 14, "Au 5d": 6, "the rest": 1}, "states_at_the_fermi_level_per_eV_per_atom_of_its_element": null}, "ground_state": {"method": "r²SCAN", "program": "our DFT code", "energy_above_hull_meV_per_atom": 194, "magnetic_order": "ferrimagnetic"}, "notes_on_the_results": {"notes": ["No value is given for the states at the Fermi level, since the states vary too steeply with energy there for an average to describe them.", "Within 1.5 eV of the Fermi level the density of states, per eV and atom and averaged over about 0.1 eV, is highest (2.29) at −1.05 eV. It stays above half of that from −1.18 to −0.88 eV. Within 1.5 eV of the Fermi level it is lowest (0.000) at +1.45 eV."]}, "run_times": {"this_property": ["Our DFT code, r²SCAN single point with density of states (12 atoms, 8×8×8 k-mesh, 14×14×14 k-mesh for the density of states, spin-polarised): 42 s on 16 vCPUs (AMD EPYC)."]}}